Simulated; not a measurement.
{"formula": "Ba2MgGa3Ge4", "space_group": "P-4m2", "property": "Bader charges", "method": {"name": "r²SCAN, with Bader's analysis of the density", "program": "our DFT code", "known_error": "In our tests on over 100 crystals, our DFT code's and VASP's mean charges of an element differed by 0.01 e in the median, and by about 0.3 e at most, in perchlorates, where our DFT code's match a calculation with all the electrons."}, "notes": ["Sites are numbered by element in the order of the structure's list, and are given only where an element's atoms differ by 0.05 e or more.", "A Bader charge is not an oxidation state: in a salt it's usually smaller, and in an alloy it also counts how the atoms share the space.", "Our own script averages the atoms' charges, and gives any maximum of the density on a bond between two like atoms of a non-metal or metalloid to those atoms.", "Electrons between the atoms, as in an electride, count as an atom's unless the density has a maximum there."], "values": {"mean_charges_e": {"Ba": 1.25, "Mg": 1.48, "Ga": 0.01, "Ge": -1.0}, "charges_of_unlike_sites_e": {"Ga1": -0.07, "Ga2": 0.05, "Ge1": -0.59, "Ge2": -0.61, "Ge3": -1.41}, "mean_basin_volumes_Å3": {"Ba": 26.6, "Mg": 7.7, "Ga": 19.9, "Ge": 28.3}}, "structure": {"cell": {"a": 4.775, "c": 10.26}, "sites": [["Ba", "2g", 0, 0.5, 0.2586], ["Mg", "1a", 0, 0, 0], ["Ga", "1b", 0.5, 0.5, 0], ["Ga", "2g", 0, 0.5, 0.6167], ["Ge", "1c", 0.5, 0.5, 0.5], ["Ge", "1d", 0, 0, 0.5], ["Ge", "2g", 0, 0.5, 0.8681]], "relaxed_in": "r²SCAN", "starting_structure": "a calculated one from the Alexandria database"}, "ground_state": {"method": "r²SCAN", "program": "our DFT code", "energy_above_hull_meV_per_atom": 67, "magnetic_order": "none"}, "run_times": {"this_property": ["Our DFT code, r²SCAN single point with Bader charges (10 atoms, 384 k-points): 38 s on 4 vCPUs (AMD EPYC)."]}}